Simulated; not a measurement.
{"series": "Wet etching by H₃PO₄, with 3 further water molecules: SiR with three bridges to the cage Si₄(NH)₆", "what_changes": "the group R on the centre", "about": "These values are gathered from the members' own records, and the series may have further members that aren't given here. A pair of members is compared in the methods that have both. The methods disagree on it if two put it in opposite orders, each by more than any stated margin, and it's otherwise too close to tell if one is within that margin. Signs are counted likewise. A percentage is null where the mean size is within the margin. Agreement between methods doesn't show that they're right.", "quantities": [{"quantity": "the free-energy barrier at 25 °C, in kJ/mol, as the largest rise from the separate reactants, their complex or an intermediate", "methods_and_checks": ["Each cluster is a free molecule, whose name gives the bond that breaks after a dash, or as atoms 1 and 2 of its SMILES, and one step's rate isn't a film's etch rate. The functionals' values are def2-TZVPD single points by PySCF 2.15.1, in SMD water unless another continuum is named, on B3LYP-D4's structures, which a learned potential proposed, and with B3LYP-D4's vibrations. Any CCSD(T) is Psi4 1.11's DLPNO, with MP2's correction to the basis limit and ωB97M-V's solvation. The separate reactants are the cluster alone, and the etchant with its waters, each at 1 mol/L but for water, which is pure. Every method's barrier is along the path whose top is the lowest found by ωB97M-V, though it may start from a minimum beside that path, and every method's highest free energy is on that same path, which needn't be the lowest by the other methods. These calculations missed their check against measurements. ωB97M-V's barriers are 13 kJ/mol (17%) off on average for molecules in water, and order 49 of 53 clearly different pairs rightly, but its differences are about as far off as the measured ones are large. Against films' etch rates it's 27 kJ/mol (30%) off for Si, Ge and their compounds, and 44 (54%) too low for metals' oxides. It orders only 24 of 35 clear pairs of films rightly, and wrongly makes nitride faster than silica in dilute HF, and Ge slower than Si in H₂O₂."], "members": [{"member": "Si(NH₂)–NH at a corner of the cage Si₄(NH)₆, whose other corners bear H", "note": "Direct.", "ωB97M-V": 17.0, "PBE0-D3(BJ)": 23.8, "r²SCAN-D4": 21.8, "LC-ωPBE-D3(BJ)": 17.3, "ωB97M-V in C-PCM": 19.7}, {"member": "Si(OH)–NH at a corner of the cage Si₄(NH)₆, whose other corners bear H", "note": "Associative.", "ωB97M-V": 10.4, "PBE0-D3(BJ)": 20.3, "r²SCAN-D4": 16.1, "LC-ωPBE-D3(BJ)": 15.1, "ωB97M-V in C-PCM": 13.2}, {"member": "SiF–NH at a corner of the cage Si₄(NH)₆, whose other corners bear H", "note": "Associative.", "ωB97M-V": 24.9, "PBE0-D3(BJ)": 27.9, "r²SCAN-D4": 24.2, "LC-ωPBE-D3(BJ)": 21.0, "ωB97M-V in C-PCM": 34.8}, {"member": "SiH–NH at a corner of the cage Si₄(NH)₆, whose other corners bear H", "note": "Direct.", "ωB97M-V": 15.6, "PBE0-D3(BJ)": 14.2, "r²SCAN-D4": 5.7, "LC-ωPBE-D3(BJ)": 14.4, "ωB97M-V in C-PCM": 20.6}], "agreement": {"margin": 4.0, "all methods": {"on_each_member's_sign": {"agree": 4, "disagree": 0}, "on_each_pair's_order": {"agree": 2, "disagree": 1, "too_close_to_tell": 3}}, "PBE0-D3(BJ) against ωB97M-V": {"on_each_member's_sign": {"agree": 4, "disagree": 0}, "on_each_pair's_order": {"agree": 3, "disagree": 1, "too_close_to_tell": 2}, "mean_difference": 4.58, "mean_absolute_difference_as_percent_of_the_mean_size": 31.1, "mean_absolute_difference_in_changes_between_members_as_percent_of_their_mean_size": 84.0}, "r²SCAN-D4 against ωB97M-V": {"on_each_member's_sign": {"agree": 4, "disagree": 0}, "on_each_pair's_order": {"agree": 3, "disagree": 1, "too_close_to_tell": 2}, "mean_difference": -0.025, "mean_absolute_difference_as_percent_of_the_mean_size": 31.1, "mean_absolute_difference_in_changes_between_members_as_percent_of_their_mean_size": 116.5}, "LC-ωPBE-D3(BJ) against ωB97M-V": {"on_each_member's_sign": {"agree": 4, "disagree": 0}, "on_each_pair's_order": {"agree": 2, "disagree": 0, "too_close_to_tell": 4}, "mean_difference": -0.025, "mean_absolute_difference_as_percent_of_the_mean_size": 14.9, "mean_absolute_difference_in_changes_between_members_as_percent_of_their_mean_size": 60.8}, "ωB97M-V in C-PCM against ωB97M-V": {"on_each_member's_sign": {"agree": 4, "disagree": 0}, "on_each_pair's_order": {"agree": 5, "disagree": 0, "too_close_to_tell": 1}, "mean_difference": 5.1, "mean_absolute_difference_as_percent_of_the_mean_size": 30.0, "mean_absolute_difference_in_changes_between_members_as_percent_of_their_mean_size": 53.0}}}, {"quantity": "the path's highest free energy above the separate reactants at 25 °C, in kJ/mol", "methods_and_checks": ["Each cluster is a free molecule, whose name gives the bond that breaks after a dash, or as atoms 1 and 2 of its SMILES, and one step's rate isn't a film's etch rate. The functionals' values are def2-TZVPD single points by PySCF 2.15.1, in SMD water unless another continuum is named, on B3LYP-D4's structures, which a learned potential proposed, and with B3LYP-D4's vibrations. Any CCSD(T) is Psi4 1.11's DLPNO, with MP2's correction to the basis limit and ωB97M-V's solvation. The separate reactants are the cluster alone, and the etchant with its waters, each at 1 mol/L but for water, which is pure. Every method's barrier is along the path whose top is the lowest found by ωB97M-V, though it may start from a minimum beside that path, and every method's highest free energy is on that same path, which needn't be the lowest by the other methods. These calculations missed their check against measurements. ωB97M-V's barriers are 13 kJ/mol (17%) off on average for molecules in water, and order 49 of 53 clearly different pairs rightly, but its differences are about as far off as the measured ones are large. Against films' etch rates it's 27 kJ/mol (30%) off for Si, Ge and their compounds, and 44 (54%) too low for metals' oxides. It orders only 24 of 35 clear pairs of films rightly, and wrongly makes nitride faster than silica in dilute HF, and Ge slower than Si in H₂O₂."], "members": [{"member": "Si(NH₂)–NH at a corner of the cage Si₄(NH)₆, whose other corners bear H", "ωB97M-V": 8.9, "PBE0-D3(BJ)": 3.6, "r²SCAN-D4": 5.2, "LC-ωPBE-D3(BJ)": -0.7, "ωB97M-V in C-PCM": 19.0}, {"member": "Si(OH)–NH at a corner of the cage Si₄(NH)₆, whose other corners bear H", "ωB97M-V": -2.8, "PBE0-D3(BJ)": -8.8, "r²SCAN-D4": -10.7, "LC-ωPBE-D3(BJ)": -8.5, "ωB97M-V in C-PCM": -0.3}, {"member": "SiF–NH at a corner of the cage Si₄(NH)₆, whose other corners bear H", "ωB97M-V": 24.9, "PBE0-D3(BJ)": 22.3, "r²SCAN-D4": 22.0, "LC-ωPBE-D3(BJ)": 17.6, "ωB97M-V in C-PCM": 34.8}, {"member": "SiH–NH at a corner of the cage Si₄(NH)₆, whose other corners bear H", "ωB97M-V": 11.4, "PBE0-D3(BJ)": -2.1, "r²SCAN-D4": -5.1, "LC-ωPBE-D3(BJ)": -0.7, "ωB97M-V in C-PCM": 20.6}], "agreement": {"margin": 4.0, "all methods": {"on_each_member's_sign": {"agree": 1, "disagree": 1, "too_close_to_tell": 2}, "on_each_pair's_order": {"agree": 5, "disagree": 0, "too_close_to_tell": 1}}, "PBE0-D3(BJ) against ωB97M-V": {"on_each_member's_sign": {"agree": 1, "disagree": 0, "too_close_to_tell": 3}, "on_each_pair's_order": {"agree": 5, "disagree": 0, "too_close_to_tell": 1}, "mean_difference": -6.85, "mean_absolute_difference_as_percent_of_the_mean_size": 57.1, "mean_absolute_difference_in_changes_between_members_as_percent_of_their_mean_size": 39.0}, "r²SCAN-D4 against ωB97M-V": {"on_each_member's_sign": {"agree": 2, "disagree": 1, "too_close_to_tell": 1}, "on_each_pair's_order": {"agree": 5, "disagree": 0, "too_close_to_tell": 1}, "mean_difference": -7.75, "mean_absolute_difference_as_percent_of_the_mean_size": 64.6, "mean_absolute_difference_in_changes_between_members_as_percent_of_their_mean_size": 52.6}, "LC-ωPBE-D3(BJ) against ωB97M-V": {"on_each_member's_sign": {"agree": 1, "disagree": 0, "too_close_to_tell": 3}, "on_each_pair's_order": {"agree": 5, "disagree": 0, "too_close_to_tell": 1}, "mean_difference": -8.67, "mean_absolute_difference_as_percent_of_the_mean_size": 72.3, "mean_absolute_difference_in_changes_between_members_as_percent_of_their_mean_size": 25.1}, "ωB97M-V in C-PCM against ωB97M-V": {"on_each_member's_sign": {"agree": 3, "disagree": 0, "too_close_to_tell": 1}, "on_each_pair's_order": {"agree": 5, "disagree": 0, "too_close_to_tell": 1}, "mean_difference": 7.92, "mean_absolute_difference_as_percent_of_the_mean_size": 66.0, "mean_absolute_difference_in_changes_between_members_as_percent_of_their_mean_size": 27.5}}}, {"quantity": "the free energy of the whole reaction with the neutral reagent, between separate molecules with no explicit water at 25 °C, in kJ/mol", "methods_and_checks": ["Each cluster is a free molecule, whose name gives the bond that breaks after a dash, or as atoms 1 and 2 of its SMILES, and one step's rate isn't a film's etch rate. The functionals' values are def2-TZVPD single points by PySCF 2.15.1, in SMD water unless another continuum is named, on B3LYP-D4's structures, which a learned potential proposed, and with B3LYP-D4's vibrations. Any CCSD(T) is Psi4 1.11's DLPNO, with MP2's correction to the basis limit and ωB97M-V's solvation. The separate reactants are the cluster alone, and the etchant with its waters, each at 1 mol/L but for water, which is pure.", "Against eight measured equilibria, ωB97M-V's net reactions are 28 kJ/mol (109%) too favourable for the four in which HF replaces a borate's OH, and 6 (47%) off on average for the rest."], "members": [{"member": "Si(NH₂)–NH at a corner of the cage Si₄(NH)₆, whose other corners bear H", "note": "The form of N[SiH]1N[SiH]2N[SiH](N1)N[Si](N)(OP(=O)(O)O)N2 that is used has NH₃(Si) and O(P) in place of the named form's NH₂(Si) and OH(P), since none was found that is clearly lower by ωB97M-V.", "ωB97M-V": -129.6, "PBE0-D3(BJ)": -139.0, "r²SCAN-D4": -142.7, "LC-ωPBE-D3(BJ)": -139.6, "ωB97M-V in C-PCM": -119.0}, {"member": "Si(OH)–NH at a corner of the cage Si₄(NH)₆, whose other corners bear H", "note": "The form of N[SiH]1N[SiH]2N[SiH](N1)N[Si](O)(OP(=O)(O)O)N2 that is used has NH₃(Si) and O(P) in place of the named form's NH₂(Si) and OH(P), since none was found that is clearly lower by ωB97M-V.", "ωB97M-V": -132.5, "PBE0-D3(BJ)": -139.3, "r²SCAN-D4": -144.5, "LC-ωPBE-D3(BJ)": -140.9, "ωB97M-V in C-PCM": -120.8}, {"member": "SiF–NH at a corner of the cage Si₄(NH)₆, whose other corners bear H", "note": "The form of N[SiH]1N[SiH]2N[SiH](N1)N[Si](F)(OP(=O)(O)O)N2 that is used has NH₃(Si) and O(P) in place of the named form's NH₂(Si) and OH(P), since none was found that is clearly lower by ωB97M-V.", "ωB97M-V": -135.8, "PBE0-D3(BJ)": -142.2, "r²SCAN-D4": -147.6, "LC-ωPBE-D3(BJ)": -144.0, "CCSD(T)": -136.6, "ωB97M-V in C-PCM": -125.8}, {"member": "SiH–NH at a corner of the cage Si₄(NH)₆, whose other corners bear H", "note": "The form of N[SiH]1N[SiH]2N[SiH](N1)N[SiH](OP(=O)(O)O)N2 that is used has NH₃(Si) and O(P) in place of the named form's NH₂(Si) and OH(P), since none was found that is clearly lower by ωB97M-V.", "ωB97M-V": -131.1, "PBE0-D3(BJ)": -140.5, "r²SCAN-D4": -144.7, "LC-ωPBE-D3(BJ)": -140.5, "CCSD(T)": -131.8, "ωB97M-V in C-PCM": -121.2}], "agreement": {"margin": 4.0, "all methods": {"on_each_member's_sign": {"agree": 4, "disagree": 0}, "on_each_pair's_order": {"agree": 0, "disagree": 0, "too_close_to_tell": 6}}, "PBE0-D3(BJ) against ωB97M-V": {"on_each_member's_sign": {"agree": 4, "disagree": 0}, "on_each_pair's_order": {"agree": 0, "disagree": 0, "too_close_to_tell": 6}, "mean_difference": -8.0, "mean_absolute_difference_as_percent_of_the_mean_size": 6.0, "mean_absolute_difference_in_changes_between_members_as_percent_of_their_mean_size": null}, "r²SCAN-D4 against ωB97M-V": {"on_each_member's_sign": {"agree": 4, "disagree": 0}, "on_each_pair's_order": {"agree": 1, "disagree": 0, "too_close_to_tell": 5}, "mean_difference": -12.6, "mean_absolute_difference_as_percent_of_the_mean_size": 9.5, "mean_absolute_difference_in_changes_between_members_as_percent_of_their_mean_size": null}, "LC-ωPBE-D3(BJ) against ωB97M-V": {"on_each_member's_sign": {"agree": 4, "disagree": 0}, "on_each_pair's_order": {"agree": 1, "disagree": 0, "too_close_to_tell": 5}, "mean_difference": -9.0, "mean_absolute_difference_as_percent_of_the_mean_size": 6.8, "mean_absolute_difference_in_changes_between_members_as_percent_of_their_mean_size": null}, "ωB97M-V in C-PCM against ωB97M-V": {"on_each_member's_sign": {"agree": 4, "disagree": 0}, "on_each_pair's_order": {"agree": 2, "disagree": 0, "too_close_to_tell": 4}, "mean_difference": 10.6, "mean_absolute_difference_as_percent_of_the_mean_size": 8.0, "mean_absolute_difference_in_changes_between_members_as_percent_of_their_mean_size": null}, "CCSD(T) against ωB97M-V": {"on_each_member's_sign": {"agree": 2, "disagree": 0}, "on_each_pair's_order": {"agree": 1, "disagree": 0}, "mean_difference": -0.75, "mean_absolute_difference_as_percent_of_the_mean_size": 0.6, "mean_absolute_difference_in_changes_between_members_as_percent_of_their_mean_size": 2.1}}}]}